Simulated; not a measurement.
{"formula": "BaSr2CuF8", "space_group": "P-1", "property": "magnetic ground state among collinear orders", "method": {"name": "r²SCAN", "program": "dft", "known_error": "On insulators without a U in our tests, it told rightly whether a magnet has a net moment or is an antiferromagnet in 124 of 135, missed measured ordered moments by 0.4 μB on average, and gave an order to 9 of 22 that really have none. Its competing phases and elements may have used one too. Put on one zero, their energies agreed within 0.13 meV per atom in nine of ten, but about one magnetic run in fifty ended in another state."}, "notes": ["The moments are spins alone, and a site's is that within a sphere whose radius is about 0.4 of its atom's shortest bond.", "A label such as F2 counts that element's sites, in the structure's order."], "caution": "Some of these results are doubtful; see the notes after them.", "structure": {"cell": {"a": 4.219, "b": 5.779, "c": 8.136, "alpha": 83.44, "beta": 87.73, "gamma": 84.07}, "sites": [["Ba", "1a", 0, 0, 0], ["Sr", "2i", 0.4874, 0.4723, 0.2633], ["Cu", "1b", 0, 0, 0.5], ["F", "2i", 0.0391, 0.3299, 0.7565], ["F", "2i", 0.054, 0.1757, 0.2927], ["F", "2i", 0.3709, 0.7796, 0.473], ["F", "2i", 0.4818, 0.2669, 0.0145]], "relaxed_in": "r²SCAN", "starting_structure": "a calculated one from the Alexandria database"}, "values": {"magnetic_order": "ferromagnetic", "kind_of_order_is_decided_in_this_method": false, "net_moment_μB_per_formula_unit": 1.0, "magnetisation_T": 0.059, "site_moments_μB": {"Cu": 0.76, "F2": 0.06, "F3": 0.06}, "list_of_orders": [{"order": "spins opposed in none of the Cu–Cu pairs at 4.22 Å, all at 5.78 Å and all at 8.14 Å", "energy_meV_per_magnetic_atom": 0.0}, {"order": "spins opposed in none of the Cu–Cu pairs at 4.22 Å, all at 5.78 Å and none at 8.14 Å", "energy_meV_per_magnetic_atom": 0.0}, {"order": "spins opposed in none of the Cu–Cu pairs at 4.22 Å, none at 5.78 Å and all at 8.14 Å", "energy_meV_per_magnetic_atom": 0.0}, {"order": "parallel spins", "energy_meV_per_magnetic_atom": 0}, {"order": "spins opposed in all of the Cu–Cu pairs at 4.22 Å, none at 5.78 Å and all at 8.14 Å", "energy_meV_per_magnetic_atom": 0.3}]}, "ground_state": {"method": "r²SCAN", "program": "dft", "energy_above_hull_meV_per_atom": 76}, "notes_on_the_results": {"notes": ["By their coarse meshes of k-points, the list's energies can be several meV off.", "The lowest orders that were compared lie within 1 meV per magnetic atom of each other, so in this method the crystal would order only below about 10 K, if at all, unless other pairs of spins couple more strongly.", "The magnetic order is undecided, since the lowest states are too close to rank with confidence. One of them has opposed spins and no net moment, and the values are for another.", "This is the lowest state found from nine collinear starts. The list's distances and energies, per Cu, are from rougher runs with fewer k-points, on the structure relaxed from parallel spins. With the full k-points, and relaxed only where that promised a gain, the best other state lies within 0.1 meV per Cu of it. The list leaves out further states, from +0.3 up.", "Without a U, the gap in r²SCAN of a compound with moments on an open d shell can be several times too narrow."]}}